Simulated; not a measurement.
{"formula": "BaIr3Zn2", "space_group": "P6/mmm", "property": "magnetic ordering temperature, exchange couplings and magnons", "method": {"name": "r²SCAN linear response, with a classical Monte Carlo", "program": "The DFT code and UppASD 6.0.2"}, "notes": ["The spins are turned slightly, with all the electrons free to relax, and the energy is mapped on E = −Σ J e·e over pairs of unit vectors, so a positive J favours parallel spins.", "The Curie–Weiss temperature is much rougher than an ordering temperature, and can have the wrong sign where couplings compete.", "A coupling's neighbours are the number of such pairs that an atom of its first site has, on average.", "The values leave out spin–orbit coupling."], "caution": "Some of these results are doubtful; see the notes after them.", "structure": {"cell": {"a": 5.549, "c": 4.071}, "sites": [["Ba", "1a", 0, 0, 0], ["Ir", "3g", 0.5, 0, 0.5], ["Zn", "2c", "1/3", "2/3", 0]], "relaxed_in": "r²SCAN", "starting_structure": "a calculated one from the Alexandria database"}, "values": {"curie_temperature_K": 88, "mean_field_temperature_K": 118, "curie_weiss_temperature_K": 118, "model_keeps_the_order": true, "magnon_bandwidth_meV": 369, "mean_spins_with_what_they_induce_μB": {"Ir": 0.26}, "chief_couplings": [{"pair": "Ir–Ir", "distance_Å": 2.77, "neighbours": 4, "J_meV": 5.4}, {"pair": "Ir–Ir", "distance_Å": 4.07, "neighbours": 2, "J_meV": 0.22}, {"pair": "Ir–Ir", "distance_Å": 4.81, "neighbours": 4, "J_meV": -1.4}, {"pair": "Ir–Ir", "distance_Å": 5.55, "neighbours": 4, "J_meV": 1.8}, {"pair": "Ir–Ir", "distance_Å": 5.55, "neighbours": 2, "J_meV": 0.67}, {"pair": "Ir–Ir", "distance_Å": 6.3, "neighbours": 8, "J_meV": 0.42}, {"pair": "Ir–Ir", "distance_Å": 6.88, "neighbours": 8, "J_meV": -0.12}, {"pair": "Ir–Ir", "distance_Å": 6.88, "neighbours": 4, "J_meV": 0.11}, {"pair": "Ir–Ir", "distance_Å": 8.32, "neighbours": 4, "J_meV": 0.91}]}, "ground_state": {"method": "r²SCAN", "program": "dft", "energy_above_hull_meV_per_atom": 86, "magnetic_order": "ferromagnetic"}, "notes_on_the_results": {"notes": ["In this calculation it is a metal.", "All of one atom's couplings add up to: Ir +30.5 meV. The model fades them out between 12 and 24 Å, and each sum is of the faded ones, though the chief couplings are given whole.", "In the model this order is stable against every small turn, so no spiral, canting or other order lies lower.", "Moments this small change their size as they turn, which the model leaves out, so the temperatures may be wrong by a factor of two or more. Couplings that oppose this order cancel 31% of those that favour it. The Monte Carlo's figure is sensitive to errors in that share.", "The magnons are from linear spin-wave theory without anisotropy, and the stiffness D of ħω = Dq² is 560 meV Å², the geometric mean of three principal values that run from 170 to 1000. That is an exchange stiffness A of 1.6 pJ/m. But the long waves depend too much on distant couplings for that to be given as a value. The higher magnons would be broadened by the electrons' spin flips. The model holds these small moments at a fixed size, so its magnons may be far off.", "The response is on a k-mesh of 972 points, with a smearing of 0.1 eV.", "A metal's distant couplings converge slowly. In our test on 142 metals of up to 16 atoms, by the force theorem, a k-mesh 1.5 times as fine, with the couplings faded out by 36 Å, changed the mean-field temperature by a median 1%. It changed those stiffnesses and magnon speeds that we would give as values by a median 3%, and one in ten by over 14%, and it reversed the order's stability against small turns in 9 of the metals.", "The remaining notes are on the crystal's structure and ground state.", "DFT often gives a metal weak moments that the real one lacks, so this one's may not be real.", "The moments vanish in a run with spin–orbit coupling, so the magnetic order that is given may exist only without it."]}, "run_times": {"this_property": ["r²SCAN single point (6 atoms, 175 k-points, spin-polarised, light settings): 6 s on 4 vCPUs (AMD EPYC).", "r²SCAN single point with exchange couplings (6 atoms, 972 k-points, spin-polarised): 11 min on 8 vCPUs (Intel Xeon).", "UppASD, classical Heisenberg Monte Carlo temperature scan with the model's ground state and spin waves (3 spins and 2,361 couplings per cell, supercells of some thousands of spins): 5.3 min on 4 vCPUs (AMD EPYC).", "Together these used 1.8 vCPU-hours."]}}